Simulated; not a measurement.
{"formula": "CePt2In", "space_group": "P6_3/mmc", "property": "orbital make-up of the electronic states", "method": {"name": "r²SCAN, with Löwdin's projections of the states", "program": "our DFT code", "known_error": "In our tests on 61 crystals, our DFT code and VASP agreed within 0.05 eV on a centre and 1 point on a share nine times in ten, but another choice of orbitals often changes a share by 10 to 60% of itself, and typically moves a centre by 0.1 eV, or by 0.3 for an early metal's d and 0.7 for a metal's p."}, "notes": ["Our DFT code projects the states on free atoms' orbitals, made orthogonal by Löwdin's method, and our own script averages over energy, so counts and shares are approximate.", "A shell's centre is the mean energy of the middle 80% of its filled states, over all its element's atoms, and its marks are the means around their 10% and 90% points. Its count includes its share of the bonds, so a formally empty shell has one too.", "Energies are from the Fermi level, and states are counted down to −12 eV, or −17 for Ce 5d, In 5s and In 5p. A shell may have gaps between its marks, so its centre is a mean and needn't be a level. Weight in a distant band can pull a mark far out, and the centre too.", "Densities of states are of both spins, and are converged to about 5%, except beside narrow peaks and in dips. Those at the Fermi level are averaged over about 0.1 eV, so beside a steep edge they take in its tail.", "The rest of the states lies in shells that aren't named, such as most elements' outer s, or in no orbital, as between the atoms. Most metals' empty p shells aren't projected on, so their neighbours' counts and shares take in part of that weight.", "The d shell of Ce is wide enough to take in part of the neighbours' states, so its weight in the filled states and at the Fermi level can be too high.", "These states are calculated without spin–orbit coupling, which would split Ce 4f, In 5p and Pt 5d.", "The remaining notes are on the crystal's structure and ground state.", "r²SCAN leaves the 4f electron of trivalent Ce at the Fermi level, which can make an insulator a metal. A partly filled 4f shell has several states in r²SCAN, and a calculation can end in one that is up to 0.1 eV per atom above the lowest.", "r²SCAN can give a metal moments that are too large, or that the real one lacks, and can choose the wrong order."], "caution": "The crystal's structure or ground state is in some doubt; see the notes after the results.", "values": {"filled_shells": {"Ce 5d": {"electrons_per_atom": 2.2, "centre_eV": -2.9, "lower_mark_eV": -6.0, "upper_mark_eV": -0.5}, "Ce 4f": {"electrons_per_atom": 1.1, "centre_eV": -0.5, "lower_mark_eV": -2.9, "upper_mark_eV": 0.0}, "Pt 5d": {"electrons_per_atom": 9.0, "centre_eV": -3.23, "lower_mark_eV": -4.7, "upper_mark_eV": -1.8}, "In 5s": {"electrons_per_atom": 1.2, "centre_eV": -6.17, "lower_mark_eV": -7.9, "upper_mark_eV": -1.4}, "In 5p": {"electrons_per_atom": 2.0, "centre_eV": -3.31, "lower_mark_eV": -5.6, "upper_mark_eV": -0.4}}, "states_at_the_fermi_level_per_eV_per_atom": 1.14, "mean_states_per_eV_per_atom_in_ranges_from_the_fermi_level": {"−1.5 to 0 eV": 0.57, "−0.3 to 0 eV": 1.03, "0 to 0.3 eV": 0.82, "0 to 1.5 eV": 1.74}, "shares_at_the_fermi_level_percent": {"Ce 4f": 57, "In 5p": 14, "Ce 5d": 12, "Pt 5d": 9, "In 5s": 1, "the rest": 6}, "states_at_the_fermi_level_per_eV_per_atom_of_its_element": {"Ce 5d": 0.55, "Ce 4f": 2.61, "Pt 5d": 0.22, "In 5s": 0.05, "In 5p": 0.62}}, "structure": {"cell": {"a": 4.606, "c": 9.248}, "sites": [["Ce", "2c", "1/3", "2/3", 0.25], ["Pt", "4f", "1/3", "2/3", 0.5873], ["In", "2a", 0, 0, 0]], "relaxed_in": "r²SCAN", "starting_structure": "a calculated one from the Alexandria database"}, "ground_state": {"method": "r²SCAN", "program": "our DFT code", "energy_above_hull_meV_per_atom": 0, "magnetic_order": "ferromagnetic", "kind_of_order_is_decided_in_this_method": false}, "notes_on_the_results": {"notes": ["Within 1.5 eV of the Fermi level the density of states, per eV and atom and averaged over about 0.1 eV, is highest (6.64) at the upper end of that range. Within 1.5 eV of the Fermi level it is lowest (0.40) at −0.65 eV.", "The remaining notes are on the crystal's structure and ground state.", "The magnetic order is undecided, since the lowest states are too close to rank with confidence."]}, "run_times": {"this_property": ["Our DFT code, r²SCAN single point with density of states (16 atoms, 320 k-points, 2,025-point k-mesh for the density of states, spin-polarised): 41 min on 16 vCPUs (Intel Xeon)."]}}